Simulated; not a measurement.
{"formula": "Cu13TiSb3S16", "space_group": "P-43n", "property": "refractive index and optical absorption", "method": {"name": "r²SCAN by independent particles, moved to HSE06's gap, without excitons, local fields, phonons or spin–orbit coupling", "program": "dft"}, "notes": ["Optical spectrum by independent particles, in the DFT code with r²SCAN, without excitons, local fields, phonons or spin–orbit coupling. Every transition is moved up by 0.77 eV, which makes the least direct gap 0.90 eV, as in HSE06. That is also its band gap.", "The remaining notes are on the crystal's structure and ground state.", "r²SCAN puts Cu's and Ag's filled d levels too high, so such a compound's gap is typically 0.6 to 1.1 eV too narrow, and can close."], "caution": "Some of these results are doubtful; see the notes after them.", "structure": {"cell": {"a": 10.743}, "sites": [["Cu", "6c", 0.25, 0.5, 0], ["Cu", "8e", 0.2503, 0.2503, 0.2503], ["Cu", "12f", 0.2546, 0, 0], ["Ti", "2a", 0, 0, 0], ["Sb", "6d", 0.25, 0, 0.5], ["S", "8e", 0.1229, 0.1229, 0.1229], ["S", "24i", 0.1207, 0.1324, 0.6299]], "relaxed_in": "r²SCAN", "starting_structure": "a calculated one from the Open Quantum Materials Database"}, "values": {"refractive_index_at_589_nm": null, "onset_of_direct_absorption_at_1_per_μm_eV": null}, "ground_state": {"method": "r²SCAN", "program": "dft", "energy_above_hull_meV_per_atom": 8, "magnetic_order": "none"}, "notes_on_the_results": {"notes": ["The unshifted direct gap is under 0.15 eV. The dipoles grow as one over that gap, and a shift doesn't shrink them, so the absorption near the edge can be far too high. So none of the figures in these notes is given as a value.", "The transition across r²SCAN's least direct gap, at Γ, is allowed: its Kane energy 2|p|²/m is 2.53 eV, as a mean over polarisations. That is summed over the 3 transitions within about 0.03 eV of the lowest.", "Averaged over polarisations, absorption reaches 1 per μm (10⁴ cm⁻¹) at 0.90 eV, which is at the band gap of 0.90 eV, and 10 per μm at 1.37 eV. At 589 nm (2.10 eV) it is 25 per μm.", "Up to 8 eV, the mean ε₂, smoothed by 0.1 eV, has peaks of 13 at 1.7 eV, 11 at 3.8 eV and 5.2 at 5.7 eV.", "With the ions held, the mean permittivity is 12.11 in the static limit, for a long-wave index of 3.48. At 589 nm the refractive index is 2.48. That photon's energy lies above the direct gap, so the index there is the real part of a complex one, and can change fast with the wavelength. The index doesn't rise from 656 nm to 486, where it is 2.90 and 2.77, so it has no Abbe number.", "Sunlight (AM1.5G) offers 52.1 mA/cm² above the band gap of 0.90 eV, of which a film 500 nm thick on a mirror, with no reflection at its front, absorbs 51.9. With only the radiative loss of a perfect absorber with that gap, the film's efficiency would be 29.5%.", "The shift exceeds the gap that it corrects, so the strength of the absorption near the edge is uncertain.", "The remaining notes are on the crystal's structure and ground state.", "The ground state's band edges weren't searched for again with spin–orbit coupling, so its gap with that may be too wide."], "on_the_method": {"known_error": "Our tests don't cover a spectrum that fails its checks."}}, "run_times": {"this_property": ["HSE06 single point, 2 runs (66 atoms, 4 k-points): 25 to 30 s each on 32 vCPUs (Intel Xeon).", "HSE06 single point with band energies (66 atoms, 4 k-points, bands at 2 k-points): 73 s on 32 vCPUs (Intel Xeon).", "r²SCAN single point with independent-particle optics (66 atoms, 32 k-points, 651 bands, k·p interpolation between the k-points): 75 s on 16 vCPUs (AMD EPYC).", "r²SCAN single point with independent-particle optics (66 atoms, 32 k-points, 1 k-point for the optics, 88 empty bands): 90 s on 16 vCPUs (Intel Xeon).", "Together these used 1.9 vCPU-hours."]}}